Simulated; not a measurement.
{"formula": "Mg5Pd4Au", "space_group": "P4/mmm", "property": "Bader charges", "method": {"name": "r²SCAN, with Bader's analysis of the density", "program": "our DFT code", "known_error": "In our tests on over 100 crystals, our DFT code's and VASP's mean charges of an element differed by 0.01 e in the median, and by about 0.3 e at most, in perchlorates, where our DFT code's match a calculation with all the electrons."}, "notes": ["A Bader charge is not an oxidation state: in a salt it's usually smaller, and in an alloy it also counts how the atoms share the space.", "Our own script averages the atoms' charges, and gives any maximum of the density on a bond between two like atoms of a non-metal or metalloid to those atoms.", "Electrons between the atoms, as in an electride, count as an atom's unless the density has a maximum there.", "The values leave out spin–orbit coupling."], "values": {"mean_charges_e": {"Mg": 1.59, "Pd": -1.6, "Au": -1.53}, "mean_basin_volumes_Å3": {"Mg": 5.6, "Pd": 26.1, "Au": 28.3}}, "structure": {"cell": {"a": 3.128, "c": 16.425}, "sites": [["Mg", "1a", 0, 0, 0], ["Mg", "2g", 0, 0, 0.1959], ["Mg", "2g", 0, 0, 0.3924], ["Pd", "2h", 0.5, 0.5, 0.0973], ["Pd", "2h", 0.5, 0.5, 0.2933], ["Au", "1d", 0.5, 0.5, 0.5]], "relaxed_in": "r²SCAN", "starting_structure": "a calculated one from the Alexandria database"}, "ground_state": {"method": "r²SCAN", "program": "our DFT code", "energy_above_hull_meV_per_atom": 2, "magnetic_order": "none"}, "run_times": {"this_property": ["Our DFT code, r²SCAN single point with Bader charges (10 atoms, 512 k-points): 13 s on 4 vCPUs (AMD EPYC)."]}}